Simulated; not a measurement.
{"formula": "YAsO4", "space_group": "I4_1/amd", "property": "the gap in a hybrid whose exact exchange follows the crystal's screening at every distance", "method": {"name": "a range-separated dielectric-dependent hybrid, starting from the crystal as relaxed in r²SCAN", "program": "dft", "run_in": "DD-RSH-CAM with spin–orbit coupling", "in_general": "DD-RSH-CAM (Chen et al., 2018, Phys. Rev. Materials 2, 073803) has full exact exchange at short range, and at long range a share 1/ε∞, by r²SCAN. Elements beyond Ni bring spin–orbit coupling, except beside some lanthanides. Zero-point motion is omitted. On 37 semiconductors without O or Cu, at measured cells, its mean error was 0.16 eV, and plain HSE06's 0.22. Many oxides' gaps are 0.5 to 1 eV too wide. The DFT code gives the permittivity, the screening and the levels. Our own scripts fit the range, and find the band edges, taking levels between the k-mesh's points from a like hybrid of shorter range."}, "notes": ["The DFT code calculated the crystal as relaxed in r²SCAN, with no atom moved, and made its orbitals self-consistent in the dielectric-dependent hybrid DD-RSH-CAM. Here its share of exact exchange falls from 100% at short range to 29.9% at long range, and the rest is PBE's. The share is half way down when two electrons are 0.34 Å apart."], "structure": {"origin_choice": 2, "cell": {"a": 7.067, "c": 6.297}, "sites": [["Y", "4a", 0, 0.75, 0.125], ["As", "4b", 0, 0.25, 0.375], ["O", "16h", 0, 0.0686, 0.2008]], "relaxed_in": "r²SCAN", "starting_structure": "a calculated one from the Materials Project"}, "values": {"band_gap_by_DD-RSH-CAM_in_eV": 8.15, "excess_of_the_least_direct_gap_over_the_band_gap_by_DD-RSH-CAM_in_eV": 0, "electronic_permittivity_by_r²SCAN": 3.34, "inverse_range_of_the_screening_in_Å⁻¹": 1.41}, "notes_on_the_results": {"notes": ["The share at long range is the inverse of the electronic permittivity, which by perturbation theory in r²SCAN is 3.34, the mean of the principal values 3.20, 3.20 and 3.63.", "The inverse range, μ = 1.41 Å⁻¹, is fitted to the screening, as calculated at 650 wavevectors in the random-phase approximation on r²SCAN's bands.", "Band gap in DD-RSH-CAM, with spin–orbit coupling: 8.15 eV, direct, at Γ. Without the coupling the band gap is the same."]}, "run_times": {"this_calculation": ["r²SCAN DFPT permittivity and Born charges with their ground state (12 atoms, 4×4×4 k-mesh, further k-points of its own for the field's response): 17 s on 4 vCPUs (AMD EPYC).", "RPA@r²SCAN dielectric matrix at one q-point with its ground state (12 atoms, 4 k-points, 656 empty bands, 150 eV screening cutoff): 18 s on 16 vCPUs (Intel Xeon).", "DD-RSH-CAM single point (12 atoms, 32 k-points): 10 s on 16 vCPUs (AMD EPYC).", "DD-RSH-CAM's screened stand-in single point with band energies (12 atoms, 32 k-points, bands at 2 k-points): 24 s on 16 vCPUs (Intel Xeon).", "r²SCAN+SOC single point with band energies (12 atoms, 45 k-points, with a search for the band edges over many further k-points): 8 s on 16 vCPUs (AMD EPYC).", "DD-RSH-CAM+SOC single point (12 atoms, 32 k-points): 2.2 min on 16 vCPUs (AMD EPYC).", "DD-RSH-CAM's screened stand-in+SOC single point with band energies (12 atoms, 32 k-points, bands at 1 k-point): 2.8 min on 16 vCPUs (AMD EPYC).", "Together these used 97 vCPU-minutes."]}}